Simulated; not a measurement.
{"formula": "Sr2Ag4GaSn3", "space_group": "P-4m2", "property": "plasma frequency and Fermi velocity", "method": {"name": "r²SCAN", "program": "The DFT code and BoltzTraP2 26.3.1", "known_error": "In our tests on 28 metals, its plasma frequencies missed the measured ones by 13% in the median and were mostly too high, most of all in the magnets Fe and FeSn, at 1.7 and 2.6 times the measured."}, "notes": ["BoltzTraP2 interpolated the bands from 544 irreducible k-points. The sums over the Fermi surface are at 300 K, without spin–orbit coupling. The plasma frequency is Drude's, unscreened. All electrons are taken to have one mean free path λ, which isn't calculated. Correlations that make electrons heavier are left out."], "structure": {"cell": {"a": 4.585, "c": 11.677}, "sites": [["Sr", "2g", 0, 0.5, 0.2496], ["Ag", "1a", 0, 0, 0], ["Ag", "1b", 0.5, 0.5, 0], ["Ag", "2g", 0, 0.5, 0.6316], ["Ga", "1c", 0.5, 0.5, 0.5], ["Sn", "1d", 0, 0, 0.5], ["Sn", "2g", 0, 0.5, 0.8647]], "relaxed_in": "r²SCAN", "starting_structure": "a calculated one from the Alexandria database"}, "values": {"plasma_frequency_eV": 5.14, "rms_fermi_velocity_1e5_m_per_s": 7.67, "resistivity_times_mean_free_path_1e-16_ohm_m2": 14.7, "lowest_plasma_frequency_eV": 4.39, "highest_plasma_frequency_eV": 5.47, "resistivity_times_mean_free_path_along_best_axis_1e-16_ohm_m2": 12.8, "resistivity_times_mean_free_path_along_worst_axis_1e-16_ohm_m2": 21.0}, "ground_state": {"method": "r²SCAN", "program": "dft", "energy_above_hull_meV_per_atom": 40, "magnetic_order": "none"}, "notes_on_the_results": {"notes": ["The plasma frequency is 5.47 eV in the ab plane and 4.39 along c, with a root mean square of 5.14. On their own k-mesh, these sums have 0.42 states per eV and atom at the Fermi level.", "The resistivity times λ is 12.8 × 10⁻¹⁶ Ω m² in the ab plane and 21.0 along c, with a harmonic mean of 14.7."]}, "run_times": {"this_property": ["r²SCAN single point with band energies (10 atoms, 196 k-points, bands at 40 k-points): 36 s on 4 vCPUs (AMD EPYC).", "r²SCAN single point with band energies, 6 runs (10 atoms, 196 k-points): from 15 s (bands at 92 k-points) to 41 s (bands at 320 k-points) on 16 vCPUs (AMD EPYC), summing to 3.3 min.", "BoltzTraP2, band interpolation and Boltzmann transport, 4 runs (10 atoms, 6 bands): from 7 s (40 irreducible k-points) to 9 s (544 irreducible k-points) on 4 vCPUs (AMD EPYC), summing to 33 s.", "Together these used 58 vCPU-minutes."]}}